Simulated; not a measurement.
{"title": "The residual resistivity of W (bcc) with C between the sites, 12.0 for each 100 of all its sites", "composition, at.%": {"W": 89.3, "C": 10.7}, "the perfect crystal": "W (bcc), Im-3m (229)", "series": ["The residual resistivity of W (bcc) with C between the sites", "The residual resistivity of W (bcc) with defects, about 12 for each 100 of all the crystal's sites", "The residual resistivity of conductors with C between the sites, about 12 for each 100 of all the crystal's sites"], "method": "The Kubo–Greenwood formula, summed by our own script on the levels and velocities of plane-wave PAW DFT in VASP 6.6.1, in r²SCAN, PBEsol and LDA, all on structures that PBEsol relaxed at 520 eV on 2×2×2 k-points. Each method has one self-consistent run on each cell, on 8 other inequivalent k-points, at 400 eV, with a Gaussian smearing of 0.1 eV and the PBE PAW datasets C and W. The runs have no spin, and no moments were tried. A periodic cell conducts perfectly by itself, so each one's conductivity, as a mean over directions, was summed with an added scattering rate η of 0.1 to 0.5 eV (a Lorentzian's half width), and fitted to 1/(ρ + aη) + cη. The result is the cells' mean ρ, and the extrapolation is our own. The atoms are at rest, so it leaves out phonons, as well as grain boundaries, surfaces, spin–orbit coupling and localisation beyond the cell.", "structures found by": "Three supercells of different shapes each had 200 W sites. In each, 24 C atoms were put at random, but at least 2.45 Å apart, on images of one place. That place is the lowest that the learned potential PET-MAD found for a lone one, by relaxing it from 3 holes and points between neighbours. Each cell was shaken and relaxed on PET-MAD, and PBEsol then relaxed its atoms and its cell. The disorder is frozen in, and wasn't annealed. We didn't calculate whether the crystal would hold so much, or would hold it in this form, so a real film may instead have other defects, clusters or a second phase.", "our tests": "We compared about 680 of our results with about 3 defects for each 100 sites, in PBEsol, with the dilute limit by another method and program, which they needn't match exactly. In hosts with ample carriers, about 530 defects with no spin gave a median of 0.99 times that limit, with four fifths between 0.78 and 1.22 times, and all between 0.3 and 2.5. Another 70 weak scatterers, whose limit is under 5 µΩ·cm, gave 0.8 to 2.3 times, and 34 that were run with spin 0.2 to 1.9. In semimetals and other hosts with few carriers, 46 gave 0.1 to 3.3 times. That leaves out the cases that we call unresolved and ten whose guests lay in another place, and no larger amount was compared. The functionals share these errors, so their spread is no bound on them.", "lab check": "This method narrowly passed its lab check on crystals. r²SCAN (or PBEsol, for three with moments) was off by a factor of 1.32 on average, where our limit for passing is 1.35, against the measured residual resistivities of 21 crystals with 2 to 26% of vacancies or solutes. It gave 0.6 to 1.3 times the measured value, but 3.5 times for one nitride whose perfect crystal is unstable. It put in the right order all ten pairs that differ only in amount, and whose measured values differ by over 20%. None had interstitials or exchanged atoms, and none was of NiAl, TiN, Ru, Mo, Rh or Ir.", "doubts": ["Spin–orbit coupling, which these values lack, raised the resistivity of a lone defect of their sort by 19% in our other runs."], "results": {"r²SCAN": {"the residual resistivity, in µΩ·cm": 64.4, "the same from each cell alone, µΩ·cm": [71.0, 59.6, 62.7], "the same from η of 0.2 to 0.6 eV, µΩ·cm": 66.0, "the same for the perfect crystal, which should give zero, µΩ·cm": 0.1, "states at the Fermi level, per eV and atom": 0.49, "the perfect crystal's states there": 0.4}, "PBEsol": {"the residual resistivity, in µΩ·cm": 62.7, "the same from each cell alone, µΩ·cm": [68.1, 58.8, 61.3], "the same from η of 0.2 to 0.6 eV, µΩ·cm": 64.1, "the same for the perfect crystal, which should give zero, µΩ·cm": 0.1, "states at the Fermi level, per eV and atom": 0.54, "the perfect crystal's states there": 0.44}, "LDA": {"the residual resistivity, in µΩ·cm": 61.7, "the same from each cell alone, µΩ·cm": [67.0, 58.0, 60.1], "the same from η of 0.2 to 0.6 eV, µΩ·cm": 63.1, "the same for the perfect crystal, which should give zero, µΩ·cm": 0.1, "states at the Fermi level, per eV and atom": 0.55, "the perfect crystal's states there": 0.45}}, "the methods' range, as % of their mean": 4, "the resistivity over the number of defects for each 100 of all the sites, µΩ·cm": {"r²SCAN": 5.4, "PBEsol": 5.2, "LDA": 5.1}, "each element's rough share of the states at the Fermi level within the atoms' spheres, in r²SCAN, %": {"W": 98, "C": 2}, "the relaxed cells, in PBEsol": {"density, g/cm³": 18.7, "the perfect crystal's density, g/cm³": 19.7, "swelling over the perfect crystal with as many sites, % by volume (unsure by 0.5 points or more)": 6.2, "a guest's mean number of host atoms within 1.25 times its distance from the second nearest": {"W": 6.0}, "the largest principal strain of any cell against the perfect crystal, at equal volumes, % (unsure by up to 2 points)": 1.9, "rms move of the atoms from their sites, Å": 0.22, "shortest and typical distance from an atom of the first element to the nearest of the second, Å": {"C–C": [2.58, 3.61], "C–W": [1.88, 1.97], "W–W": [2.46, 2.64]}}, "the first cell": {"vectors, Å": [[-3.151, -6.449, -12.975], [3.147, -12.921, 6.5], [-14.157, -1.619, 4.864]], "atoms, Å": [["C", -3.25, -6.61, -11.31], ["C", 1.55, -11.36, 3.21], ["C", -14.15, -9.68, -1.64], ["C", -12.59, -8.05, -6.49], ["C", -11.1, -9.62, 4.87], ["C", -12.52, -17.81, 0.08], ["C", -7.81, -6.52, -1.63], ["C", -9.58, -16.14, -1.57], ["C", -7.82, -14.48, 0.28], ["C", -10.98, -12.95, -5.06], ["C", -9.38, -4.81, -3.22], ["C", -11.02, -12.9, 1.77], ["C", -0.09, -14.47, 1.66], ["C", -1.65, -12.88, -1.63], ["C", -15.72, -4.87, -1.62], ["C", -6.28, -9.59, 1.6], ["C", -4.68, -11.2, 3.28], ["C", 0.02, -6.39, -1.65], ["C", -3.17, -6.46, 1.59], ["C", -6.23, -14.51, 6.63], ["C", -9.52, -12.93, -1.65], ["C", -14.28, -16.18, -1.62], ["C", -3.08, -16.19, -4.86], ["C", -7.79, -14.55, -3.51], ["W", -9.43, -19.32, -3.2], ["W", -7.73, -17.78, -4.78], ["W", -6.12, -16.17, -6.51], ["W", -6.29, -19.38, -3.17], ["W", -4.63, -17.77, -4.81], ["W", -3.13, -16.14, -6.82], ["W", -1.54, -14.51, -8.12], ["W", -1.62, -17.88, -4.75], ["W", -14.21, -14.51, -4.88], ["W", -12.55, -12.92, -6.47], ["W", -14.02, -18.13, -1.47], ["W", -12.7, -16.21, -3.21], ["W", -11.2, -14.91, -4.92], ["W", -9.49, -12.86, -6.61], ["W", -7.88, -11.24, -8.13], ["W", -6.32, -9.68, -9.71], ["W", -4.74, -8.09, -11.32], ["W", -12.64, -19.81, 0.08], ["W", -11.02, -17.68, -1.55], ["W", -9.33, -16.14, -3.58], ["W", -7.75, -14.53, -5.42], ["W", -6.18, -12.83, -6.53], ["W", -4.69, -11.25, -8.09], ["W", -3.19, -9.68, -9.68], ["W", -7.89, -17.66, -1.61], ["W", -6.29, -16.09, -3.23], ["W", -4.59, -14.57, -4.9], ["W", -3.11, -12.88, -6.48], ["W", -1.62, -11.28, -8.17], ["W", -4.82, -17.82, -1.51], ["W", -3.25, -16.28, -2.9], ["W", -1.59, -14.6, -4.9], ["W", 0.01, -16.23, -3.24], ["W", -15.79, -9.79, -6.47], ["W", -14.09, -8.09, -8.1], ["W", -14.19, -11.3, -4.85], ["W", -12.65, -10.01, -6.58], ["W", -11.06, -8.03, -8.08], ["W", -14.17, -14.21, -1.7], ["W", -12.5, -12.92, -3.43], ["W", -11.02, -10.98, -4.89], ["W", -9.44, -9.67, -6.56], ["W", -7.9, -8.07, -8.1], ["W", -6.33, -6.51, -9.64], ["W", -12.77, -15.83, -0.07], ["W", -11.05, -14.5, -1.67], ["W", -9.4, -13.04, -3.69], ["W", -7.83, -11.29, -4.99], ["W", -6.29, -9.68, -6.52], ["W", -4.76, -8.12, -8.05], ["W", -3.18, -6.5, -9.33], ["W", -11.07, -17.81, 1.65], ["W", -9.28, -16.07, 0.43], ["W", -8.2, -14.54, -1.62], ["W", -6.29, -12.97, -3.35], ["W", -4.68, -11.32, -4.92], ["W", -3.14, -9.69, -6.49], ["W", -15.69, -9.7, -3.17], ["W", -7.74, -17.77, 1.77], ["W", -6.34, -16.06, 0.05], ["W", -4.79, -14.52, -1.61], ["W", -3.13, -12.92, -3.24], ["W", -1.59, -11.29, -4.83], ["W", -3.32, -16.19, 0.09], ["W", -1.62, -14.87, -1.66], ["W", -0.1, -12.92, -3.12], ["W", -0.39, -16.11, 0.24], ["W", -14.08, -8.1, -4.88], ["W", -9.39, -19.01, 0.05], ["W", -14.08, -11.63, -1.62], ["W", -12.62, -9.7, -3.19], ["W", -11.05, -8.06, -4.95], ["W", -9.45, -6.46, -6.47], ["W", -12.5, -12.87, 0.18], ["W", -10.98, -11.41, -1.64], ["W", -9.44, -9.8, -3.31], ["W", -7.86, -8.14, -4.92], ["W", -6.34, -6.5, -6.43], ["W", -4.8, -4.93, -7.98], ["W", -12.63, -16.26, 3.38], ["W", -11.12, -14.88, 1.78], ["W", -9.42, -12.94, 0.4], ["W", -7.92, -11.48, -1.72], ["W", -6.27, -9.78, -3.4], ["W", -4.73, -8.08, -4.91], ["W", -3.19, -6.44, -6.41], ["W", -9.31, -16.12, 3.38], ["W", -7.79, -14.32, 2.2], ["W", -6.34, -12.92, -0.02], ["W", -4.72, -11.32, -1.8], ["W", -3.16, -9.63, -3.34], ["W", -1.55, -8.06, -4.96], ["W", -6.18, -15.74, 3.43], ["W", -4.8, -14.42, 1.64], ["W", -3.21, -12.83, -0.14], ["W", -1.57, -10.89, -1.67], ["W", -14.13, -11.23, 1.56], ["W", -2.05, -14.4, 1.67], ["W", -0.17, -13.01, -0.04], ["W", -12.28, -16.25, 6.39], ["W", -15.76, -6.39, -3.17], ["W", -14.12, -7.72, -1.69], ["W", -12.48, -6.47, -3.3], ["W", -12.58, -9.68, -0.11], ["W", -10.99, -8.15, -1.65], ["W", -9.36, -6.81, -3.21], ["W", -7.93, -4.83, -4.8], ["W", -12.62, -12.91, 3.17], ["W", -11.02, -10.91, 1.66], ["W", -9.43, -9.74, -0.02], ["W", -7.88, -8.5, -1.74], ["W", -6.33, -6.51, -3.24], ["W", -4.84, -4.88, -4.8], ["W", -10.93, -14.62, 4.85], ["W", -9.48, -12.85, 3.36], ["W", -7.83, -11.16, 1.68], ["W", -6.25, -9.79, -0.39], ["W", -4.71, -8.09, -1.76], ["W", -3.17, -6.42, -3.35], ["W", -1.61, -4.75, -4.9], ["W", -9.31, -16.16, 6.57], ["W", -7.79, -14.46, 5.13], ["W", -6.2, -12.69, 3.44], ["W", -4.78, -11.19, 1.29], ["W", -3.16, -9.58, -0.1], ["W", -1.49, -7.93, -1.74], ["W", -4.69, -14.38, 5.09], ["W", -3.18, -12.78, 3.34], ["W", -1.65, -11.22, 1.57], ["W", -0.04, -9.61, 0.0], ["W", -1.6, -14.51, 4.9], ["W", 0.01, -12.94, 3.17], ["W", -12.68, -13.06, 6.1], ["W", -13.73, -4.85, -1.65], ["W", -14.14, -8.03, 1.23], ["W", -12.43, -6.44, -0.01], ["W", -10.84, -4.87, -1.66], ["W", -12.6, -9.57, 3.34], ["W", -10.95, -8.0, 1.58], ["W", -9.32, -6.58, -0.05], ["W", -7.82, -4.54, -1.69], ["W", -6.32, -3.13, -3.21], ["W", -11.06, -11.59, 4.88], ["W", -9.48, -9.6, 3.34], ["W", -7.79, -8.1, 1.64], ["W", -6.29, -6.46, -0.12], ["W", -4.74, -4.77, -1.69], ["W", -3.21, -3.16, -3.28], ["W", -11.04, -14.54, 8.06], ["W", -9.46, -12.94, 6.55], ["W", -7.96, -11.29, 4.95], ["W", -6.22, -9.72, 3.57], ["W", -4.73, -8.04, 1.58], ["W", -3.19, -6.43, -0.38], ["W", -1.54, -4.83, -1.71], ["W", -7.8, -14.55, 8.17], ["W", -6.34, -12.54, 6.64], ["W", -4.58, -11.26, 5.27], ["W", -3.13, -9.71, 3.27], ["W", -1.66, -8.03, 1.65], ["W", -0.03, -6.4, 0.33], ["W", -3.04, -12.93, 6.62], ["W", -1.54, -11.35, 4.88], ["W", 0.02, -9.8, 3.15], ["W", 0.0, -13.03, 6.51], ["W", 1.58, -11.43, 5.18], ["W", -14.1, -4.85, 1.59], ["W", -12.65, -6.46, 3.19], ["W", -10.96, -4.89, 1.65], ["W", -9.39, -3.55, 0.11], ["W", -12.59, -9.68, 6.51], ["W", -11.04, -7.66, 4.89], ["W", -9.4, -6.44, 3.2], ["W", -7.77, -4.9, 1.64], ["W", -6.25, -3.22, 0.05], ["W", -11.09, -11.42, 8.11], ["W", -9.59, -9.74, 6.42], ["W", -7.9, -8.03, 4.85], ["W", -6.27, -6.45, 3.25], ["W", -4.68, -4.89, 1.61], ["W", -3.16, -3.25, -0.03], ["W", -1.59, -1.7, -1.67], ["W", -9.4, -13.01, 9.73], ["W", -7.98, -11.35, 8.21], ["W", -6.38, -9.66, 6.46], ["W", -4.69, -8.04, 4.82], ["W", -3.14, -6.43, 3.56], ["W", -1.65, -4.83, 1.66], ["W", -0.04, -3.26, -0.01], ["W", -1.51, -8.07, 4.82], ["W", -0.01, -6.46, 3.32], ["W", -12.53, -3.31, 3.18], ["W", -12.63, -6.4, 6.55], ["W", -11.07, -4.82, 4.8], ["W", -9.41, -3.27, 3.25], ["W", -7.86, -1.61, 1.68], ["W", -7.85, -4.84, 4.78], ["W", -6.28, -3.22, 3.25], ["W", -4.7, -1.65, 1.67], ["W", -14.09, -1.81, 4.56]]}, "run_times": ["relaxations with the learned potential PET-MAD, and not DFT, 5 runs (55 to 224 atoms): 24 to 42 s each on 4 vCPUs (AMD EPYC, Intel Xeon).", "PBEsol relaxation, in VASP, 4 runs (200 to 224 atoms): 1,546 to 9,517 s each on 32 vCPUs (AMD EPYC).", "r²SCAN single point with optical matrix elements, in VASP, 6 runs (200 to 224 atoms): 1,446 to 4,229 s each on 32 vCPUs (AMD EPYC, Intel Xeon).", "PBEsol single point with optical matrix elements, in VASP, 6 runs (200 to 224 atoms): 1,070 to 4,058 s each on 32 vCPUs (AMD EPYC, Intel Xeon).", "LDA single point with optical matrix elements, in VASP, 6 runs (200 to 224 atoms): 814 to 2,898 s each on 32 vCPUs (AMD EPYC, Intel Xeon)."]}